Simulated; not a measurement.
{"formula": "YScO3", "space_group": "P6_3cm", "property": "vacancy", "of": {"defect": "Y vacancy", "site": ["Y", "4b", "1/3", "2/3", 0.0382], "ends_as": "another defect, in which one Sc atom has moved into the empty site", "charge": 0}, "method": {"name": "r²SCAN supercell, relaxed in a fixed cell", "program": "dft", "known_error": "In 25 pure metals the vacancy's energy was 0.3 eV from the measured one on average and up to 1.1 eV off, and five vacancies other than O's in compounds with a gap were 0.2 to 1.1 eV too low; no alloy or metallic compound was checked, and of magnetic compounds only two oxides, whose O vacancies were 0.3 and 0.9 eV too high."}, "notes": ["It is in a supercell of 90 atoms that repeats every 10.7 Å.", "In the compound the chemical potential of Y is at most its element's, and wherever it is lower, the vacancy costs less by as much.", "Only the neutral defect was calculated, though in a crystal with a gap a charged one may cost less.", "An element's sites are numbered in the order in which the structure lists them.", "The remaining notes are on the crystal's structure and ground state.", "The gap in r²SCAN is typically 20 to 30% too narrow, by our tests."], "caution": "Some of these results are doubtful; see the notes after them.", "structure": {"cell": {"a": 6.168, "c": 12.178}, "sites": [["Y", "2a", 0, 0, 0], ["Y", "4b", "1/3", "2/3", 0.0382], ["Sc", "6c", 0.3337, 0, 0.2726], ["O", "2a", 0, 0, 0.2979], ["O", "4b", "1/3", "2/3", 0.2532], ["O", "6c", 0.3081, 0, 0.105], ["O", "6c", 0.3588, 0, 0.4392]], "relaxed_in": "r²SCAN", "starting_structure": "a calculated one from the Materials Project"}, "values": {"formation_energy_with_its_atom_put_in_its_element_eV": 13.28, "the_same_with_no_atom_moved_eV": 15.97, "element_as": "hcp Y (space group P6_3/mmc, ferromagnetic in r²SCAN, unlike the real metal; the moments lower that metal by about 40 meV per Y atom)", "change_of_net_moment_muB": 1.0}, "ground_state": {"method": "r²SCAN", "program": "dft", "energy_above_hull_meV_per_atom": 24, "magnetic_order": "none"}, "notes_on_the_results": {"notes": ["Of the sites that DFT relaxed, the cheapest is Y2.", "Relaxing moves the nearest atoms: 7 O by between 0.58 Å inwards and 0.02 Å outwards. That counts only the distance from the site, and the whole move is up to 1.06 Å. One Sc atom has left its own site and ends in the empty one. The distances that shorten by 0.4 Å or more, to under 3.6 Å, are 1 O–Sc from 4.22 to 2.05 Å, 1 O–Sc from 5.72 to 2.10 Å, 1 O–Sc from 4.11 to 2.11 Å, 1 Sc–Y from 6.37 to 3.30 Å, 1 Sc–Y from 6.14 to 3.36 Å, 1 Sc–Y from 5.01 to 3.52 Å and 7 more, which may include new bonds. One further Sc atom moves by 3.6 Å.", "The crystal's gap in r²SCAN is 3.68 eV, and the vacancy leaves 1.0 empty states in it, about 1.0 eV above the valence band.", "Many real oxides, nitrides and halides trap a hole on one or two anions beside a cation's vacancy, and a functional without exact exchange tends to spread it. So such a vacancy's empty levels may lie much deeper in the gap, and nothing here shows that it is a shallow acceptor.", "A learned potential (PET-OMat) gave DFT its first guesses. It also pushed the atoms around this vacancy to look for other minima, and the lowest that it reached in that way led DFT to a higher form. 14 further starting structures for DFT had a new bond between two of the vacancy's anions, or one anion moved into the empty site. Those gave no clearly lower form. The potential also relaxed nearby atoms of other elements into the empty site. Only its lowest result was a further starting structure for DFT, with one Sc moved in from 3.5 Å away. That led to the lowest form. A form with the site still empty could persist behind a barrier, which wasn't calculated. Such a starting structure might lower another site too. Such a search can miss a still lower form. Also relaxed: Y1 from a pushed guess, 1.24 eV higher (its largest move is O's 1.02 Å and its shortest new contact is O–O at 1.32 Å); Y1 from a starting structure with bonded anions, 1.33 eV higher (its largest move is O's 1.40 Å and its shortest new contact is O–O at 1.34 Å); Y2 from a pushed guess, 1.36 eV higher (its largest move is O's 1.56 Å and its shortest new contact is O–O at 1.34 Å); Y2 from a starting structure with bonded anions, 1.45 eV higher; Y1 from a starting structure with an anion in the empty site, 1.47 eV higher; Y2 from a starting structure with an anion in the empty site, 1.48 eV higher; Y1 from a starting structure with an anion in the empty site, 1.58 eV higher; Y2 from its first guess, 1.99 eV higher; Y1 from its first guess, 2.13 eV higher; Y2 from a starting structure with bonded anions, 2.15 eV higher; Y1 from a starting structure with bonded anions, 2.29 eV higher; Y1 from a starting structure with bonded anions, 2.84 eV higher. Part of that comparison is only on the relaxation's coarser k-points.", "The remaining notes are on the crystal's structure and ground state.", "Another structure of this formula, one from the Materials Project in space group Pnma, lies 9 meV per atom below the crystal."]}, "run_times": {"this_property": ["The learned potential PET-OMat, relaxations of a supercell with a vacancy (89 atoms, 2 defect positions): 86 s on 16 vCPUs (AMD EPYC).", "r²SCAN relaxation in a fixed cell, 36 runs (89 atoms, 2×2×2 k-mesh): from 16 s (5 steps) to 5.2 min (spin-polarised, 7 steps) on 16 vCPUs, summing to 66 min.", "r²SCAN single point, 41 runs (89 atoms, spin-polarised): from 23 s (2×2×2 k-mesh) to 3.0 min (3×3×3 k-mesh) on 16 vCPUs, summing to 42 min.", "r²SCAN single point, 2 runs (30 atoms): 9 s (24 k-points) and 15 s (81 k-points) on 4 vCPUs (AMD EPYC).", "r²SCAN relaxation in a fixed cell, 3 runs (2×2×2 k-mesh): from 40 s (90 atoms, 5 steps) to 1.9 min (89 atoms, spin-polarised, 8 steps) on 16 vCPUs (Intel Xeon), summing to 3.9 min.", "r²SCAN single point, 5 runs (89 atoms, 2×2×2 k-mesh, spin-polarised): 1.7 to 12 min each on 4 vCPUs (Intel Xeon), summing to 25 min.", "r²SCAN single point (89 atoms, 3×3×3 k-mesh, spin-polarised): 2.7 min on 16 vCPUs (Intel Xeon).", "Together these used 33 vCPU-hours.", "Its runs, timed or not, include those on the perfect crystal, but not any shared ones behind its element's energy.", "Besides those, the learned potential PET-OMat, relaxations with an atom of another element moved into the empty site: 11 min on 16 vCPUs (Intel Xeon), for 64 vacancies at once."]}}